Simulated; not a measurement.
{"formula": "MgBeSn2P4", "space_group": "I-4", "property": "point defect", "of": {"defect": "Fe on Sn's site", "site": ["Sn", "2b", 0, 0, 0.5]}, "method": {"name": "HSE06 supercell at one k-point, with the atoms held where r²SCAN left them after a search in PBEsol, and corrected for its size", "program": "VASP 6.6.1, with our DFT code for the band gap and the permittivities, and pydefect 0.10.1 for the correction", "known_error": "Twelve levels of V to Ni in five semiconductors, none an oxide or halide, lay 0.2 eV too near the valence band on average and up to 0.75."}, "notes": ["Where Fe has a partly filled d or f shell, its levels are less sure, since its structures and spins come from semilocal functionals, and a hybrid too can misplace such a shell.", "Only the nearest neighbours are listed, so longer bonds may be left out.", "The remaining notes are on the crystal's structure and ground state.", "The gap in r²SCAN is typically 20 to 30% too narrow, by our tests."], "caution": "Some of these results are doubtful; see the notes after them.", "structure": {"cell": {"a": 5.613, "c": 11.34}, "sites": [["Mg", "2a", 0, 0, 0], ["Be", "2c", 0, 0.5, 0.25], ["Sn", "2b", 0, 0, 0.5], ["Sn", "2d", 0, 0.5, 0.75], ["P", "8g", 0.2251, 0.2739, 0.1346]], "relaxed_in": "r²SCAN", "starting_structure": "a calculated one from the Open Quantum Materials Database"}, "values": {"host_band_gap_eV": 1.88, "stable_charges": [1, 0, -1, -2], "transition_levels": [{"charges": "+1/0", "above_valence_band_eV": 0.07, "below_conduction_band_eV": 1.81}, {"charges": "0/-1", "above_valence_band_eV": 0.46, "below_conduction_band_eV": 1.42}, {"charges": "-1/-2", "above_valence_band_eV": 1.45, "below_conduction_band_eV": 0.43}]}, "ground_state": {"method": "r²SCAN", "program": "our DFT code", "energy_above_hull_meV_per_atom": 30, "magnetic_order": "none"}, "notes_on_the_results": {"notes": ["Charges from +2 to −4 were calculated, in a supercell of 48 atoms whose images lie 10.5 Å apart. There, at one mean-value k-point, away from Γ, VASP relaxed 32 defect structures with PBEsol, and then, with r²SCAN, the best at each charge that the defect held. A relaxation stops, often at its first step in the second functional, once it is predicted to gain under 4 meV more in the first or 8 meV in the second, and that gain is counted. One that runs out of steps may have up to 50 meV left. The size correction (after Kumagai and Oba) uses a static permittivity of 11.4 to 11.7 by axis. Of two sites it is on the one that is lowest at a charge of −2, by 0.30 eV in PBEsol. Its other charges were started only there, and on another site its levels may differ.", "VASP then ran HSE06 on five of the defect's structures and on the perfect cell, with the atoms held. Those are the states that were stable in r²SCAN or might become so, with any other spin that lay lowest in PBEsol but that neither of the two could hold, and the hybrid hasn't tested any other charge. The valence-band top is the perfect cell's highest level, moved by r²SCAN's step from its k-point to the true top, and the gap of 1.9 eV is HSE06's by our DFT code. These values leave out spin–orbit coupling, which narrows the ground state's gap by 0.02 eV.", "As the Fermi level rises through the gap, the defect's charge goes from +1 to 0, then −1, then −2. (+1/0) lies 0.07 eV above the valence-band top and 1.81 eV below the conduction-band bottom. (0/−1) lies 0.46 eV above the valence-band top and 1.42 eV below the conduction-band bottom. (−1/−2) lies 1.45 eV above the valence-band top and 0.43 eV below the conduction-band bottom.", "Counting from the valence-band top, the study from r²SCAN's energies, in the same gap, has (+1/0) at 0.28 eV; (0/−1) at 0.63 eV; (−1/−2) at 1.55 eV.", "At a charge of −2, with four unpaired electrons and 95% of the atoms' spin on one Fe, it has 4 P at 2.33 Å, where Sn had 4 P at 2.51 Å. At a charge of −1, with five unpaired electrons and 88% of the atoms' spin on one Fe, it has 4 P at 2.35 Å, where Sn had 4 P at 2.51 Å. At a charge of 0, with four unpaired electrons and 86% of the atoms' spin on one Fe, it has 4 P at 2.33 Å, where Sn had 4 P at 2.51 Å. At a charge of +1, with three unpaired electrons and 86% of the atoms' spin on one Fe, it has 4 P at 2.29 Å, where Sn had 4 P at 2.51 Å.", "In HSE06 some of the charge is in a band at a charge of −4, so that state is left out.", "In r²SCAN another spin lay about as low at a charge of 0. The hybrid may not have been run with that spin, so such a charge may be more stable than it seems here.", "The level (+1/0) lies so near the valence-band top that the charge +1 may not be stable."]}, "run_times": {"this_property": ["Our DFT code, r²SCAN single point (8 atoms, 4×4×4 k-mesh): 4 s on 4 vCPUs (AMD EPYC).", "Our DFT code, HSE06 single point with band energies (8 atoms, 75 k-points, bands at 3 k-points): 85 s on 16 vCPUs (Intel Xeon).", "Our DFT code, r²SCAN single point with band energies (8 atoms, 5×5×5 k-mesh, bands at 4 k-points): 6 s on 4 vCPUs (Intel Xeon 6975P-C).", "Our DFT code, r²SCAN DFPT Γ-point phonons, permittivity and Born charges with their ground state (8 atoms, 75 k-points, further k-points of its own for the field's response): 62 s on 4 vCPUs (Intel Xeon Platinum 8488C).", "pydefect, finite-size charge corrections, 42 runs: 2 to 4 s each on 4 vCPUs, summing to 98 s.", "Its runs, timed or not, include those on the perfect crystal, and the semilocal search for the defect's structures."]}}